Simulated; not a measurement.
{"step": "Mo((CH3)3CN)2(N(CH3)2)(NH2)* + H* → Mo((CH3)3CN)2(NH2)* + HN(CH3)2*", "face": "β-Mo₂N(001)", "about": "Part of a network of reactions for the thermal atomic layer deposition of Mo2N on itself. The slab was cut from the crystal at rev-vdW-DF2's lattice (a = 4.244, c = 7.987 Å), and is 10.3 Å thick, with its lowest 67% of atoms held and Mo and N outermost. In rev-vdW-DF2 it had the lowest surface energy of 12 endings with the film's own formula, of 8 low-index faces that aren't polar, each in its smallest cell. In rev-vdW-DF2's tests of this slab with Cl, CO and an adatom, a finer k-mesh than the energies' moved an energy of adsorption by up to 0.03 eV (1.3%), a wider cell (where the site was the same) by 0.01 eV (0.4%), and more held layers by 0.01 eV (0.6%), where the percentages are of those energies' mean size. In rev-vdW-DF2 3.5% of the bulk crystal's phonon modes are imaginary, down to 125i cm⁻¹, so it may distort, though this slab didn't. By that functional's static energies this ending would take up more N wherever the film is stable, so a lone fragment here binds to a face that would probably be partly covered. Vibrations are taken on a rigid slab, so by the reduced mass the stretch of a bond to one of its N, other than H's, can be a quarter or more too low. The film is taken to be this form of the crystal, though it may grow in another, or be amorphous.", "method": "Plane-wave PAW DFT in our DFT code. rev-vdW-DF2 made the structures and vibrations, from starts that learned potentials proposed, and r²SCAN+rVV10, optB88-vdW and RPBE are single points on those structures. optB88-vdW is close kin to rev-vdW-DF2, so their agreement shows little, and RPBE has no dispersion, so it binds large fragments too weakly. A star marks what is adsorbed. Each fragment is alone in its cell on a clean face, where a film that grows is crowded and rough. Energies are electronic, with no zero-point energy unless they say so. The slab is Mo108N54, with its lowest 108 atoms held, in a cell of 1.62 nm² by 27.5 Å, with a dipole correction. Its k-mesh is 2×2 shifted for structures and 2×2 shifted for energies, which are extrapolated from a Gaussian smearing of 0.2 eV. Each energy had a search for lower electronic states. rev-vdW-DF2's also tested for a magnet, and the other methods have spin only where it found one. Wavenumbers are with the slab held still, so by the reduced mass the stretch of a bond to one of its atoms is too low, by up to about half where that atom is much the lighter. Reactants and products are each at their lowest found, and apart, from runs that aren't among those timed here. Atoms count as bonded within 1.22 times the sum of their covalent radii plus 0.1 Å, and hollows of different stacking aren't told apart.", "search": "The learned potential PET-MAD began 18 scans and 40 guesses with the bonds half made, and refined the lowest. Another learned potential climbed from 32 copies of the lowest tops. DFT tried 2 of the lowest paths, and a lower one may exist. Moves between sites and conformers are taken to be faster than the step. One calculator jumped between all these structures, which is the likely cause of any warning on its trajectory's energy.", "known_errors": ["Against 15 barriers of small molecules on Ru, Rh, Ir and NiAl, derived from measurements (three are those of functionals that match molecular beams, one of them RPBE), the mean absolute error was 0.41 eV (46% of the mean size) in rev-vdW-DF2, 0.50 (55%) in r²SCAN+rVV10, 0.35 (39%) in optB88-vdW and 0.16 (18%) in RPBE. On average rev-vdW-DF2 put the 7 from the gas 0.56 eV (77%) too low, the 5 splittings on the surface 0.29 eV (31%) too low and the 3 recombinations 0.28 eV (22%) too high. In rev-vdW-DF2, 29 differences between them of over 0.2 eV (0.87 on average) were 58% off, and 86% had the right sign. So rev-vdW-DF2 missed our pass mark (0.2 eV and 25%, with differences under 50% off and 85% right in sign). RPBE met it. Trends between faces are barely tested. No measured case had a halogen, a precursor or a large ligand, or was on Mo or a silicide.", "In all 26 whole reactions that were checked against tabulated enthalpies (of metal halides, carbonyls and RuO₄), all four methods put the way from the gaseous precursor to the film too far uphill, by a mean 1.6 to 1.9 eV a molecule (47% to 57% of the mean size). Their spread doesn't show this error, and how it's shared among the steps is unknown.", "A random 162 steps were searched again on PET-MAD alone, about three times as hard and from another seed. In rev-vdW-DF2 its top was over 0.1 eV lower (about 14% of a typical barrier) in 24, and that much higher in 11. Only 10 of the lower ones were converged saddles that lead to the products, and those were at most 0.5 eV lower.", "As a test of the program alone, VASP made r²SCAN+rVV10 single points on the same structures for 1099 steps of smaller fragments without spin. Its barriers differed from our DFT code's by a mean 0.004 eV (0.6% of their mean size), and by at most 0.03."], "outcome": "The top is a saddle that was converged on DFT's forces, with a negative curvature along its mode. DFT relaxations from its two sides gave the structures before and after it. Those could stop at 0.05 eV/Å, so either may be a shelf and no true minimum. It's the highest point of a path of several stages, not all of which DFT followed.", "top_above_the_reactants_eV": {"rev-vdW-DF2": 1.65, "r²SCAN+rVV10": 1.76, "optB88-vdW": 1.62, "RPBE": 1.56, "range": "0.20 eV, 12% of their mean size (0.14 eV without RPBE)"}, "reaction_energy_eV": {"rev-vdW-DF2": 0.72, "r²SCAN+rVV10": 0.79, "optB88-vdW": 0.69, "RPBE": 0.2, "range": "0.59 eV, 98% of their mean size (0.10 eV without RPBE)", "signs": "agree"}, "rates": {"about": "By transition-state theory, at kT/h over the highest in free energy of the top and the two sides, with no tunnelling, diffusion or count of equivalent paths. Where two fragments meet, a constant is per site, and is to be multiplied by both coverages. The adsorbate's atoms vibrate harmonically on a rigid slab, with imaginary modes and those under 50 cm⁻¹ raised to that, which understates the entropy of what is loosely bound.", "°C": [200, 300, 400], "forward": {"rev-vdW-DF2_zero_point_change_to_the_top_eV": 0.05, "rev-vdW-DF2_prefactor_over_the_top_at_300_°C_per_s": "8.4e+12", "log10_rate_constant_per_s": {"rev-vdW-DF2": [-5.1, -2.0, 0.3], "r²SCAN+rVV10": [-6.4, -3.0, -0.6], "optB88-vdW": [-4.9, -1.8, 0.5], "RPBE": [-4.2, -1.2, 0.9], "range": [2.2, 1.8, 1.5], "range_without_RPBE": [1.5, 1.2, 1.1]}}, "backward": {"rev-vdW-DF2_zero_point_change_to_the_top_eV": -0.15, "rev-vdW-DF2_prefactor_over_the_top_at_300_°C_per_s": "4.6e+11", "log10_rate_constant_per_s": {"rev-vdW-DF2": [3.3, 4.8, 5.9], "r²SCAN+rVV10": [2.9, 4.4, 5.5], "optB88-vdW": [3.3, 4.8, 5.8], "RPBE": [-1.3, 1.0, 2.6], "range": [4.6, 3.8, 3.3], "range_without_RPBE": [0.4, 0.4, 0.4]}}}, "in_rev-vdW-DF2": {"apart": {"Mo((CH3)3CN)2(N(CH3)2)(NH2)*": "Mo to 4 Mo; N to 1 Mo (×4)", "H*": "H to 4 Mo", "Mo((CH3)3CN)2(NH2)*": "Mo to 4 Mo; N to 1 Mo (×3)", "HN(CH3)2*": "N to 1 Mo"}, "along_the_path": {"before": {"eV_against_the_top_on_the_structures_mesh": -1.5, "parting_Mo1–N34_Å": 2.19, "forming_N34–H42_Å": 2.88, "bonded": "Mo to 4 Mo; N to 1 Mo (×4); H to 5 Mo"}, "top": {"eV_against_the_top_on_the_structures_mesh": 0.0, "parting_Mo1–N34_Å": 2.31, "forming_N34–H42_Å": 1.34, "bonded": "Mo to 4 Mo; N to 1 Mo (×4); H to 1 Mo"}, "after": {"eV_against_the_top_on_the_structures_mesh": -0.18, "parting_Mo1–N34_Å": 2.46, "forming_N34–H42_Å": 1.07, "bonded": "Mo to 4 Mo; N to 1 Mo (×4); H to 1 Mo"}}, "at_the_top": {"bonds_to_the_slab_Å": {"Mo1–Mo(s)": [2.79, 2.82, 2.82, 2.87], "N15–Mo(s)": [2.06], "N29–Mo(s)": [2.06], "N34–Mo(s)": [2.34], "N39–Mo(s)": [2.13], "H42–Mo(s)": [1.85]}, "own_bonds_Å": {"C2–C6": 1.54, "C6–C7": 1.54, "C6–C11": 1.54, "Mo1–N15": 1.97, "C6–N15": 1.47, "C16–C20": 1.54, "C20–C21": 1.54, "C20–C25": 1.54, "Mo1–N29": 1.97, "C20–N29": 1.47, "Mo1–N34": 2.31, "C30–N34": 1.48, "N34–C35": 1.48, "Mo1–N39": 2.14, "N34–H42": 1.34}, "bader_charge_e": -1.16, "bader_charges_e": {"Mo1": 1.32, "C2": 0.02, "C6": 0.38, "C7": 0.01, "C11": 0.01, "N15": -1.12, "C16": 0.01, "C20": 0.38, "C21": 0.02, "C25": 0.01, "N29": -1.12, "C30": 0.29, "N34": -1.02, "C35": 0.29, "N39": -1.16}, "work_function_eV": {"clean": 4.16, "with_it": 3.12}, "d_band_centre_of_the_bonded_atoms_when_clean_eV": -0.31, "largest_move_of_a_slab_atom_Å": 0.2, "wavenumbers_cm-1": "1035i 71 72 77 88 90 100 125 126 148 169 183 192 207 212 216 228 236 241 241 256 258 266 270 284 291 307 315 346 347 365 366 398 401 409 415 490 498 498 512 518 525 567 583 635 702 744 761 767 840 863 864 885 887 897 917 918 942 971 977 983 1004 1005 1006 1077 1115 1128 1140 1147 1173 1174 1182 1183 1196 1282 1282 1319 1322 1348 1351 1374 1398 1401 1402 1414 1416 1417 1419 1426 1430 1432 1435 1438 1442 1445 1455 1457 1458 1488 1598 2751 2753 2870 2871 2880 2883 2934 2935 2960 2961 2965 2967 2974 2976 2998 2999 3005 3006 3022 3023 3036 3037 3072 3075 3375 3461", "structure_Å": "Mo1 0.00 0.00 1.73; C2 2.12 -0.63 4.31; H3 1.43 -1.48 4.25; H4 1.54 0.27 4.53; H5 2.81 -0.81 5.15; C6 2.90 -0.46 2.98; C7 3.65 -1.78 2.69; H8 2.98 -2.60 2.40; H9 4.24 -2.10 3.56; H10 4.40 -1.58 1.88; C11 3.97 0.64 3.17; H12 3.54 1.58 3.54; H13 4.47 0.83 2.20; H14 4.73 0.31 3.89; N15 1.96 -0.11 1.91; C16 -3.65 -1.78 2.69; H17 -4.40 -1.58 1.88; H18 -2.98 -2.60 2.40; H19 -4.24 -2.10 3.56; C20 -2.90 -0.46 2.98; C21 -2.13 -0.63 4.31; H22 -1.54 0.27 4.53; H23 -1.43 -1.48 4.25; H24 -2.81 -0.81 5.15; C25 -3.97 0.64 3.17; H26 -3.54 1.58 3.54; H27 -4.74 0.31 3.89; H28 -4.47 0.83 2.20; N29 -1.96 -0.11 1.91; C30 -1.20 2.77 2.82; H31 -1.18 3.87 2.88; H32 -2.10 2.44 2.29; H33 -1.21 2.36 3.85; N34 0.00 2.28 2.11; C35 1.20 2.77 2.82; H36 2.10 2.44 2.29; H37 1.21 2.36 3.85; H38 1.18 3.87 2.88; N39 0.00 -2.13 1.94; H40 -0.83 -2.56 2.34; H41 0.83 -2.56 2.34; H42 0.00 3.23 1.17; Mo(s) -2.10 -0.09 -0.14; Mo(s) 2.10 -0.09 -0.14; Mo(s) 0.00 -2.13 -0.20; Mo(s) 0.00 2.00 -0.21"}}, "notes": ["Whatever has over nine atoms other than H is in a wider cell than the rest. Each energy is taken against its own cell's clean slab."], "doubts": ["Some of these results are doubtful; see the notes after them."], "notes_on_the_results": {"doubts": ["Mo((CH3)3CN)2(NH2)* had the program's warning on its electronic state: density in vacuum.", "The top had the program's warning on its electronic state: density in vacuum."]}, "run_times": ["a search for a fragment's poses with the learned potential PET-MAD (203 atoms): 2,222 s on 16 vCPUs (AMD EPYC).", "a search for a step's saddles with the learned potential PET-MAD (204 atoms): 3,819 s on 16 vCPUs (Intel Xeon).", "rev-vdW-DF2 search for a saddle and its ends in our DFT code, with the learned potential PET-MAD choosing the steps (204 atoms): 2,788 s on 16 vCPUs (AMD EPYC).", "rev-vdW-DF2 relaxation of a slab in our DFT code (162 atoms): 446 s on 16 vCPUs (Intel Xeon).", "rev-vdW-DF2 single point on a slab in our DFT code, with a search for lower electronic states, 3 runs (162 to 204 atoms): 73 to 807 s each on 16 vCPUs (AMD EPYC, Intel Xeon).", "r²SCAN+rVV10 single point on a slab in our DFT code, with a search for lower electronic states, 2 runs (162 to 204 atoms): 229 to 263 s each on 16 vCPUs (AMD EPYC).", "optB88-vdW single point on a slab in our DFT code, with a search for lower electronic states, 2 runs (162 to 204 atoms): 88 to 121 s each on 16 vCPUs (AMD EPYC, Intel Xeon).", "RPBE single point on a slab in our DFT code, with a search for lower electronic states, 2 runs (162 to 204 atoms): 68 to 96 s each on 16 vCPUs (AMD EPYC).", "searches for saddles and their ends with a learned potential, and not DFT (204 atoms): 30 s on one shared H100.", "rev-vdW-DF2 force constants of an adsorbate by finite differences in our DFT code, 7 runs (204 atoms): 1,979 to 7,671 s each on 16 vCPUs (AMD EPYC, Intel Xeon)."]}